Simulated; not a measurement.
{"formula": "CaNb2Rh3", "space_group": "P4/mmm", "property": "optical response and colour of a metal", "method": {"name": "r²SCAN", "program": "dft", "known_error": "In our tests on 21 metals, its reflectance near 633 nm missed the measured one by 4 percentage points in the median, but by 19 to 28 in copper, TiN and AuAl₂, and in an earlier test by 38 in VN."}, "notes": ["The spectrum is that of independent particles, without local fields or spin–orbit coupling. The free electrons' damping isn't calculated, but taken as 0.1 eV. The transitions between bands are smeared by 0.1 eV, and their lifetimes, which would smooth peaks and dips, are left out.", "A reflectance is a flat surface's at normal incidence, and the colour is that of its mirror reflection in daylight. They and ε are means over polarisations. The film is free-standing and has that mean ε, and the sunlight is AM1.5G. The sphere is far smaller than the wavelength, and a value for a range is a mean over photon energy. The dip is the lowest clear local minimum from 390 to 750 nm, and its place is only rough.", "The lowest plasmon is taken as the first energy at which ε₁ rises through zero with an ε₂ under 2, or under 5 if that zero is sharp. The strongest peak of energy loss can lie far higher. Over 8 eV ε₁ often grazes zero, so the plasmon can be many eV wide, and another zero could have counted. Its energy hasn't been tested against measurement."], "values": {"unscreened_plasma_energy_of_free_electrons_eV": 3.57, "least_unscreened_plasma_energy_over_polarisations_eV": 1.94, "polarisation_of_plasmon_and_onset": "across c", "lowest_plasmon_eV": 10.94, "interband_onset_eV": null, "reflectance_percent": {"450 nm": 52, "550 nm": 47, "633 nm": 52, "650 nm": 52}, "permittivity_at_633_nm": {"ε1": 2.6, "ε2": 19}, "dip_in_reflectance": {"wavelength_nm": 500, "reflectance_percent": 46}, "interband_ε2": {"0.5 eV": 66, "0.75 eV": 61, "1 eV": 46, "1.25 eV": 27, "1.5 eV": 19, "2 eV": 18, "3 eV": 20, "5 eV": 12}, "colour_CIELAB": {"L*": 75, "a*": 5, "b*": -3, "C*": 6}, "sunlight_absorbed_by_an_opaque_piece_percent": 42, "daylight_through_a_10_nm_film_percent": 26, "width_of_hyperbolic_range_eV": 0.0, "absorption_of_a_small_sphere_in_water_um2_per_um3": {"400 to 700 nm": 11, "700 to 1350 nm": 5.4}, "mean_interband_ε2_from_800_to_2500_nm": 43}, "structure": {"cell": {"a": 3.139, "c": 10.701}, "sites": [["Ca", "1a", 0, 0, 0], ["Nb", "2g", 0, 0, 0.3427], ["Rh", "1d", 0.5, 0.5, 0.5], ["Rh", "2h", 0.5, 0.5, 0.2093]], "relaxed_in": "r²SCAN", "starting_structure": "a calculated one from the Alexandria database"}, "ground_state": {"method": "r²SCAN", "program": "dft", "energy_above_hull_meV_per_atom": 69, "magnetic_order": "none"}, "notes_on_the_results": {"notes": ["The free electrons' plasma energy is 3.57 eV (4.1 across c and 1.9 along c). The plasmon is given for light polarised across c, where the crystal conducts best. That polarisation's ε₁ first rises through zero at 1.74 eV, but with an ε₂ of 19 that is too damped to count as a plasmon. The lowest zero that is sharp, or has little loss, is the plasmon at 10.94 eV.", "Up to 8 eV, the mean ε₂ of the transitions between bands has a local peak of 23 at 2.8 eV. For light polarised across c, the ε₂ of the transitions between bands is already over 1 at 0.3 eV, the lowest energy that is looked at, so no onset is given. A clear window, in which it stays under 1 just above the plasmon, is looked for only where the plasmon lies under 5 eV.", "At 633 nm, by axis, ε is −1.2 + 19i across c and 10 + 18i along c. Depending on the polarisation, it reflects 54% across c and 47% along c, a contrast of 7 points.", "The absorption of a small sphere of it in water has no strong, clear peak between 0.5 and 5 eV, but rises to 44 μm² per μm³ by 5 eV. The sphere's plasmon needs ε₁ near −3.5 and a small ε₂.", "From 3.34 eV to 3.93 eV, ε₁ is negative for one polarisation and positive for another, and that is the widest of several such stretches. But to count as hyperbolic it has to be larger in size than ε₂ in both, and no such range is 0.05 eV wide. Within that stretch it comes nearest at 3.68 eV, where ε is −4.2 + 15i across c and 3.9 + 17i along c."]}, "run_times": {"this_property": ["r²SCAN single point with independent-particle optics (6 atoms, 588 k-points, 147-point k-mesh for the optics, 107 bands, k·p interpolation between the k-points): 47 s on 4 vCPUs (AMD EPYC)."]}}